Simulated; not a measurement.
{"formula": "CuGaTeSe", "space_group": "I2_12_12_1", "property": "orbital make-up of the electronic states", "method": {"name": "r²SCAN+rVV10, with Löwdin's projections of the states", "program": "our DFT code", "known_error": "In our tests on 61 crystals, our DFT code and VASP agreed within 0.05 eV on a centre and 1 point on a share nine times in ten, but another choice of orbitals often changes a share by 10 to 60% of itself, and typically moves a centre by 0.1 eV, or by 0.3 for an early metal's d and 0.7 for a metal's p."}, "notes": ["Our DFT code projects the states on free atoms' orbitals, made orthogonal by Löwdin's method, and our own script averages over energy, so counts and shares are approximate.", "A shell's centre is the mean energy of the middle 80% of its filled states, over all its element's atoms, and its marks are the means around their 10% and 90% points. Its count includes its share of the bonds, so a formally empty shell has one too.", "Energies are from the valence-band top, and states are counted down to −12 eV, or −17 for Ga 4s, Ga 4p, Te 5s, Te 5p and Se 4p. A shell may have gaps between its marks, so its centre is a mean and needn't be a level. Weight in a distant band can pull a mark far out, and the centre too.", "The shares of the highest filled and the lowest empty state are means over any states that are degenerate with them. Those within 0.3 eV can differ, since a flatter band nearby can outweigh that state.", "The rest of the states lies in shells that aren't named, such as most elements' outer s, or in no orbital, as between the atoms. At the lowest empty state it is so large that the named shells are a poor description. Most metals' empty p shells aren't projected on, so their neighbours' counts and shares take in part of that weight.", "These states are calculated without spin–orbit coupling, which would split Se 4p and Te 5p.", "The remaining notes are on the crystal's structure and ground state.", "r²SCAN+rVV10 puts Cu's and Ag's filled d levels too high, so such a compound's gap is typically 0.6 to 1.1 eV too narrow, and can close.", "With spin–orbit coupling a gap in r²SCAN+rVV10 is usually too narrow, so it needn't be nearer the real one than the gap without."], "caution": "Some of these results are doubtful; see the notes after them.", "values": {"filled_shells": {"Cu 3d": {"electrons_per_atom": 9.8, "centre_eV": -2.17, "lower_mark_eV": -3.6, "upper_mark_eV": -1.1}, "Ga 4s": {"electrons_per_atom": 1.1, "centre_eV": -7.62, "lower_mark_eV": -13.3, "upper_mark_eV": -3.7}, "Ga 4p": {"electrons_per_atom": 1.8, "centre_eV": null, "lower_mark_eV": null, "upper_mark_eV": -1.8}, "Te 5s": {"electrons_per_atom": 1.7, "centre_eV": -11.8, "lower_mark_eV": -12.5, "upper_mark_eV": -7.2}, "Te 5p": {"electrons_per_atom": 4.4, "centre_eV": -3.35, "lower_mark_eV": -6.2, "upper_mark_eV": -0.8}, "Se 4p": {"electrons_per_atom": 4.6, "centre_eV": -3.95, "lower_mark_eV": -6.5, "upper_mark_eV": -1.2}}, "shares_within_0.3_eV_of_the_valence_band_top_percent": {"Cu 3d": 35, "Te 5p": 34, "Se 4p": 24, "Ga 4p": 2, "Te 5s": 1, "the rest": 3}, "shares_within_0.3_eV_of_the_conduction_band_bottom_percent": {"Ga 4s": 25, "Se 4p": 14, "Ga 4p": 9, "Te 5p": 8, "Te 5s": 6, "Cu 3d": 4, "the rest": 35}, "shares_of_the_highest_filled_state_percent": {"Te 5p": 37, "Cu 3d": 33, "Se 4p": 24, "Te 5s": 2, "Ga 4p": 2, "the rest": 3}, "shares_of_the_lowest_empty_state_percent": {"Ga 4s": 29, "Se 4p": 9, "Ga 4p": 8, "Te 5s": 8, "Te 5p": 4, "Cu 3d": 1, "the rest": 41}}, "structure": {"cell": {"a": 5.789, "b": 5.816, "c": 11.484}, "sites": [["Cu", "4c", 0, 0.25, 0.1121], ["Ga", "4c", 0, 0.25, 0.6184], ["Te", "4a", 0.7656, 0, 0.25], ["Se", "4b", 0.25, 0.0001, 0]], "relaxed_in": "r²SCAN+rVV10", "starting_structure": "a calculated one from the Materials Project"}, "ground_state": {"method": "r²SCAN+rVV10", "program": "our DFT code", "energy_above_hull_meV_per_atom": 24, "magnetic_order": "none"}, "notes_on_the_results": {"notes": ["Part of Ga 4p lies far down, among the s bands, which pull its lower mark down to −13.3 eV, and can pull its centre too, which comes out at −5.76 eV, so neither is given as a value.", "At the conduction-band bottom the band is so light that few k-points lie near it, so the shares within 0.3 eV of it may be off by 10 points."]}, "run_times": {"this_property": ["Our DFT code, r²SCAN+rVV10 single point with density of states (8 atoms, 6×6×6 k-mesh, 11×11×11 k-mesh for the density of states): 32 s on 16 vCPUs (AMD EPYC)."]}}